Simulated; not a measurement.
{"formula": "Ta4W2Ga3C3", "space_group": "C2/c", "property": "Bader charges", "method": {"name": "r²SCAN, with Bader's analysis of the density", "program": "our DFT code", "known_error": "In our tests on over 100 crystals, our DFT code's and VASP's mean charges of an element differed by 0.01 e in the median, and by about 0.3 e at most, in perchlorates, where our DFT code's match a calculation with all the electrons."}, "notes": ["A Bader charge is not an oxidation state: in a salt it's usually smaller, and in an alloy it also counts how the atoms share the space.", "Our own script averages the atoms' charges, and gives any maximum of the density on a bond between two like atoms of a non-metal or metalloid to those atoms.", "Electrons between the atoms, as in an electride, count as an atom's unless the density has a maximum there.", "The values leave out spin–orbit coupling."], "values": {"mean_charges_e": {"Ta": 1.4, "W": 0.8, "Ga": -0.53, "C": -1.88}, "mean_basin_volumes_Å3": {"Ta": 13.4, "W": 14.8, "Ga": 17.3, "C": 10.2}}, "structure": {"cell": {"a": 9.329, "b": 5.39, "c": 13.579, "beta": 103.3}, "sites": [["Ta", "8f", 0.1142, 0.0852, 0.0927], ["Ta", "8f", 0.2201, 0.0823, 0.4074], ["W", "8f", 0.054, 0.4176, 0.915], ["Ga", "4e", 0, 0.8929, 0.25], ["Ga", "8f", 0.1547, 0.4289, 0.2507], ["C", "4c", 0.25, 0.25, 0], ["C", "8f", 0.0849, 0.2451, 0.5]], "relaxed_in": "r²SCAN", "starting_structure": "a calculated one from the Open Quantum Materials Database"}, "ground_state": {"method": "r²SCAN", "program": "our DFT code", "energy_above_hull_meV_per_atom": 92, "magnetic_order": "none"}, "run_times": {"this_property": ["Our DFT code, r²SCAN single point with Bader charges (24 atoms, 300 k-points): 80 s on 16 vCPUs (Intel Xeon)."]}}